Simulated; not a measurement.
{"formula": "ZnMn4F10", "space_group": "R-3m", "property": "relaxed structure and formation energy", "method": {"name": "r²SCAN+U (U = 1.7 eV on Mn)", "program": "dft", "known_error": "On oxides and halides with a U in our tests, it missed measured formation enthalpies by 0.03 eV per atom and volumes by 1% on average. Its competing phases and elements may have used any of our builds. Put on one zero, their energies agreed within 0.13 meV per atom in nine of ten, but about one magnetic run in fifty ended in another state."}, "notes": ["A learned potential took the relaxation's first steps, and DFT finished it. No distortion of lower symmetry was looked for, except any that an order of spins or orbitals brings, so the crystal may be unstable against one.", "The hull is built from a list of measured and predicted phases of these elements, in the same method. Most of those were relaxed by a learned potential and then loosely by DFT, which in a few left the potential's cell as it was.", "The energies of the metals with a U, and of O₂, F₂ and Cl₂, each have a shift that is fitted to measured formation enthalpies.", "In our tests on fluorides of Cr and Co, the method favoured the metal's higher valence by about 0.2 eV per metal atom, which bears on the energy above the hull.", "A label such as Mn1 counts that element's sites, in the structure's order.", "The formation energy is relative to hcp Zn, Mn's fitted energy and F₂'s fitted energy.", "Our list of phases has no other structure of this formula, so none was compared.", "Its gap is called direct or indirect in the zone of the magnetic cell, which is twice as large as the crystal's primitive cell and folds its bands.", "In our tests on five chlorides and bromides, the gap in r²SCAN with a U was up to 1.5 eV too narrow. We have tested no fluoride, whose gap may be several eV too narrow.", "r²SCAN+U can choose the wrong magnetic order, or give one to a crystal that really has none."], "caution": "Some of these results are doubtful; see the notes after them.", "values": {"formation_energy_eV_per_atom": -2.834, "energy_above_hull_meV_per_atom": 50, "band_gap_eV": 3.7, "gap_is_direct": true, "least_direct_gap_eV": 3.7, "density_g_per_cm3": 4.66, "volume_Å3_per_atom": 11.3, "magnetic_order": "antiferromagnetic", "kind_of_order_is_decided_in_this_method": true, "net_moment_μB_per_formula_unit": 0.0, "dimensions_of_bonding": 3, "is_polar": false, "nearest_neighbours_Å": {"Zn–F": 2.1, "Mn–F": 2.19}, "neighbours": {"Zn": "8 F (2 at 2.10 and 6 at 2.21 Å) [ZnF₈ cube]", "Mn1 and Mn2": "8 F at 2.19 to 2.25 Å [MnF₈ cube]", "F1": "1 Zn at 2.10 Å and 3 Mn at 2.24 Å", "F2, F3 and F5": "4 Mn at 2.23 to 2.25 Å", "F4": "1 Mn at 2.19 Å and 3 Zn at 2.21 Å"}, "shortest_distances_of_other_pairs_Å": {"Zn–Mn": 3.55, "Zn–Zn": 3.64, "Mn–Mn": 3.64}, "lowest_mixture_of_other_formulas": [{"formula": "MnF2", "space_group": "P4_2/mnm", "share_of_atoms": 0.8, "formation_energy_eV_per_atom": -2.953, "structure_is_from": "the Materials Project"}, {"formula": "ZnF2", "space_group": "P4_2/mnm", "share_of_atoms": 0.2, "formation_energy_eV_per_atom": -2.605, "structure_is_from": "the Materials Project"}], "energy_above_that_mixture_meV_per_atom": 50}, "structure": {"cell": {"a": 3.644, "c": 44.204}, "sites": [["Zn", "3a", 0, 0, 0], ["Mn", "6c", 0, 0, 0.2006], ["Mn", "6c", 0, 0, 0.398], ["F", "6c", 0, 0, 0.0475], ["F", "6c", 0, 0, 0.1497], ["F", "6c", 0, 0, 0.2516], ["F", "6c", 0, 0, 0.3484], ["F", "6c", 0, 0, 0.449]], "relaxed_in": "r²SCAN+U (U = 1.7 eV on Mn)", "before_relaxation": {"source": "a calculated one from the Alexandria database", "space_group": "R-3m", "cell": {"a": 3.684, "c": 45.184}, "sites": [["Zn", "3a", 0, 0, 0], ["Mn", "6c", 0, 0, 0.2006], ["Mn", "6c", 0, 0, 0.3983], ["F", "6c", 0, 0, 0.0479], ["F", "6c", 0, 0, 0.1497], ["F", "6c", 0, 0, 0.2514], ["F", "6c", 0, 0, 0.3487], ["F", "6c", 0, 0, 0.4492]]}}, "notes_on_the_results": {"notes": ["Through its 8 F, Zn shares edges with 6 Zn and 6 Mn. Through its 8 F, Mn1 shares edges with 12 Mn. Through its 8 F, Mn2 shares edges with 3 Zn and 9 Mn.", "In rougher runs, whose k-points may differ, another magnetic order lies only 2.5 meV per Mn above the one that is given, and has a gap in r²SCAN+U that is about 0.4 eV narrower.", "Occupations of the d shells' natural orbitals, out of 1 for each spin, with U = 1.7 eV on Mn: Mn1, majority 1.00 × 5 and minority 0.05 × 3, 0.02 × 2; Mn2, majority 1.00 × 5 and minority 0.05 × 3, 0.02 × 2."]}, "run_times": {"relaxation_and_ground_state": ["The learned potential PET-OMat, first guess at the structure, which DFT may not use (15 atoms): 10 s on 4 vCPUs (Intel Xeon).", "r²SCAN+U single point, 15 runs (spin-polarised): from 9 s (15 atoms, 64 k-points) to 21 s (15 atoms, 200 k-points) on 4 vCPUs (AMD EPYC), summing to 3.6 min.", "r²SCAN+U single point, 9 runs (30 atoms, spin-polarised): from 7 s (32 k-points, light settings) to 13 s (100 k-points) on 16 vCPUs (AMD EPYC), summing to 88 s.", "r²SCAN+U relaxation, 2 runs (spin-polarised): 10 s (15 atoms, 64 k-points, 6 steps) and 34 s (30 atoms, 100 k-points, 5 steps) on 16 vCPUs (AMD EPYC).", "r²SCAN+U single point with band energies, 2 runs (30 atoms, 100 k-points, spin-polarised): 26 s (bands at 21 k-points) and 35 s (bands at 73 k-points) on 16 vCPUs (AMD EPYC).", "Together these used 67 vCPU-minutes."]}}